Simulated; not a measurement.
{"formula": "CsB3O5", "space_group": "P2_12_12_1", "property": "relaxed structure and ground state", "method": {"name": "vdW-DF3-opt2", "program": "VASP 6.6.1", "in_general": "The crystal is relaxed with density functional theory in VASP, a plane-wave PAW code, using vdW-DF3-opt2, a nonlocal van der Waals functional, with spin. DFT starts from a learned potential's guess (PET-MAD or PET-OMat) where that lies near the starting structure, and from the starting structure too where the guess goes far. A few collinear magnetic orders are tried wherever a moment survives, and the relaxation keeps the starting symmetry unless such an order lowers it. All this is at 0 K, for perfectly ordered crystals, without zero-point energy, spin–orbit coupling or a Hubbard U. VASP gives the energies, forces and stresses, and our own optimiser moves the atoms and the cell, with the stress corrected for the finite cutoff."}, "structure": {"cell": {"a": 6.194, "b": 8.505, "c": 9.096}, "sites": [["Cs", "4a", 0.0216, 0.2394, 0.1277], ["B", "4a", 0.0297, 0.9243, 0.8083], ["B", "4a", 0.084, 0.1471, 0.649], ["B", "4a", 0.2252, 0.6279, 0.0321], ["O", "4a", 0.0336, 0.7703, 0.7676], ["O", "4a", 0.0708, 0.5616, 0.9462], ["O", "4a", 0.1295, 0.4791, 0.5952], ["O", "4a", 0.1753, 0.0295, 0.7502], ["O", "4a", 0.263, 0.2154, 0.563]], "relaxed_in": "vdW-DF3-opt2", "starting_structure": "a measured one from the Crystallography Open Database", "before_relaxation": {"space_group": "P2_12_12_1", "cell": {"a": 6.213, "b": 8.521, "c": 9.17}, "sites": [["Cs", "4a", 0.0196, 0.2412, 0.1293], ["B", "4a", 0.0288, 0.9247, 0.8051], ["B", "4a", 0.0755, 0.149, 0.6477], ["B", "4a", 0.2342, 0.629, 0.0306], ["O", "4a", 0.0376, 0.772, 0.7672], ["O", "4a", 0.0857, 0.5656, 0.9435], ["O", "4a", 0.127, 0.4786, 0.5974], ["O", "4a", 0.1679, 0.0306, 0.7449], ["O", "4a", 0.248, 0.2147, 0.5589]]}}, "values": {"volume_Å3_per_atom": 13.31, "density_g_per_cm3": 3.4, "formation_energy_eV_per_atom": -2.558, "band_gap_eV": 5.42, "least_direct_gap_eV": 5.42, "magnetic_order": "none"}, "measured": ["Measured at an unlisted temperature: a = 6.213 Å, b = 8.521 Å and c = 9.170 Å (Krogh-Moe, Acta Crystallographica B, 1974; COD 2105428). The relaxed volume is 1.3% smaller. In the measured cell, the relaxed fractional coordinates put every atom within 0.11 Å of its measured place."], "notes_on_the_results": {"notes": ["Relaxed CsB₃O₅: space group P2_12_12_1, 36 atoms in the primitive cell, 13.31 Å³ per atom, 3.40 g/cm³", "Neighbours: Cs has 9 O at 3.04 to 3.67 Å [2 more O at 3.85 to 3.96 Å]. B1 and B3 have 3 O at 1.36 to 1.40 Å. B2 has 4 O (1 at 1.47 and 3 at 1.48 Å). O1 has 2 B at 1.36 and 1.48 Å (122° apart) and 3 Cs (1 at 3.04, 1 at 3.62 and 1 at 3.67 Å). O2 and O5 have 2 B at 1.36 to 1.48 Å (122 to 126° apart) and 1 Cs at 3.21 to 3.26 Å. O3 and O4 have 2 B at 1.38 to 1.47 Å (115 to 120° apart) and 2 Cs at 3.11 to 3.24 Å. The shortest Cs–B distance is 3.52 Å and Cs–Cs 3.88 Å.", "Formation energy: −2.558 eV per atom, from bcc Cs (space group Im-3m), α-rhombohedral B (space group R-3m) and O₂ molecules.", "Magnetism: no moments survive from a start with parallel spins.", "Band gap (vdW-DF3-opt2): 5.42 eV, direct, at Γ."]}, "run_times": {"this_calculation": ["The learned potential PET-MAD, first guess at the structure, which DFT may not use (36 atoms): 16 s on 4 vCPUs (Intel Xeon).", "VASP, vdW-DF3-opt2 single point, 2 runs (36 atoms): 2.3 min (12 k-points, spin-polarised, light settings) and 3.2 min (54 k-points) on 32 vCPUs (AMD EPYC).", "The learned potential PET-OMat, finite-difference Hessian to precondition DFT's relaxation (36 atoms): 15 s on 4 vCPUs (Intel Xeon).", "VASP, vdW-DF3-opt2 relaxation (36 atoms, 12 k-points, 4 steps): 4.2 min on 32 vCPUs (Intel Xeon).", "VASP, vdW-DF3-opt2 single point with band energies (36 atoms, 24 k-points, bands at 61 k-points): 5.1 min on 32 vCPUs (AMD EPYC).", "Together these used 8.0 vCPU-hours."]}}